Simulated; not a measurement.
{"what": "The passage of one Cs atom through graphene with a single C vacancy whose 3 rim atoms are replaced by N.", "series": ["Metals through graphene with a single C vacancy whose 3 rim atoms are replaced by N (the metal changes)", "Cs through openings in graphene (the opening changes)"], "method": "Plane-wave PAW DFT in our DFT code, with a smooth cutoff about 510 eV, Gaussian smearing of 0.05 eV, a dipole correction and a search for lower electronic states at each minimum and top. Structures, and every value that names no other method, are from r²SCAN+rVV10 on a shifted 2×2 k-mesh, at its own lattice constant. The values of HSE06+rVV10, rev-vdW-DF2, RPBE are single points at those structures, and not their own minima or saddles. HSE06's rVV10 has our DFT code's own fitted damping. RPBE has no dispersion. Each value under energies includes the change that r²SCAN+rVV10 gave on a shifted 4×4 k-mesh. The periodic cell is neutral, with one guest, and the sheet free-standing, with no substrate, metal film or field. Energies are static, with no zero-point or thermal terms, and with collinear spin and no spin–orbit coupling.", "search": "The learned potential PET-MAD-S 1.6 proposed the structures: it dropped the atom on up to ten spots of each face (or of one, where they're alike) and put it at 16 random places in the sheet, all within 2.3 Å of the defect's middle, and relaxed 15 ways through, of which 2 had their minima relaxed in DFT. The minima and tops given here were then relaxed in r²SCAN+rVV10, with every atom free and the cell fixed, the tops by a climbing elastic band. The atom was also dropped into the widest channel in r²SCAN+rVV10 itself. The path is the lowest over all those hops, which may be joined through copies by symmetry. Hops that looked far lower than the highest weren't climbed. No path was tried on which the atom stays behind in place of one of the sheet's, so a lower route may exist.", "lab_check": "The barriers are unchecked, as we found no measured one for a metal's passage through a known opening. Against related measurements, mostly on supported sheets or bulk crystals, r²SCAN+rVV10 missed two of our marks. Taking a top under the free atom's energy plus 0.3 eV as passable, it gave 4 of 5 reported outcomes (3 of them inferred with DFT's help), but not the only one that was blocked, Au at bilayer silica. For K on graphene it gave a binding 46% (0.46 eV) stronger, and a height just over 7% lower, than those on graphite, against marks of 25% and 7%. It met our marks on 6 bond lengths in graphene's holes (1.2% off on average; 4 are EXAFS fits of N-doped carbon powders) and on adatoms' sites and magnetism (5 of 6 right, but not Co's site).", "known_errors": "The search can miss a lower path or minimum. A second one, with other random starts and twice the effort, moved 5 of 58 random cases' barriers by over 0.1 eV: one down by 0.4 eV (53%), and four up by 8 to 14%. Another learned potential led DFT to a barrier over 0.1 eV lower in 2 of 27 (by 4 to 5%), and to such a deeper minimum in 1 of 28 (by 7% of its binding). Cells about twice as large moved 10 barriers by 0.05 eV on average (1.5% of their mean, but 45% of the smallest), and their binding energies by up to 7%, though the cases that depend most on the k-mesh weren't among them. In 4 cases VASP, on the same structures, differed by up to 0.02 eV in the barrier (at most 8%) and up to 0.13 eV in the binding energy (29% of that one).", "definitions": "A minimum counts if the guest has pulled none of the sheet's atoms from its place and lies within 3.1 Å of the defect's axis, or else only where no other was found. A landing is the lowest such one that an atom dropped from that side relaxed into, which can lie within the sheet, or at which the proposed paths stopped at over 0.5 Å from the middle on that side, if the way from there has the same top. A barrier is the path's top over that landing, so it leaves out the energy to get away again afterwards. The binding energy is the free atom's and the empty sheet's, less that of the deepest minimum that counts, which needn't lie on the path. A height is over the sheet's middle plane, as that lies about the atom. The solid metal is bcc Cs.", "empty_sheet": {"cell": "N3C68", "unstrained_lattice_constant_A": 2.455, "faces_are_alike": true, "widest_straight_channel_radius_to_the_nuclei_A": 1.5, "buckling_A": 0.37, "cell_moment_muB": {"r²SCAN+rVV10": 1.0, "HSE06+rVV10": 1.0, "rev-vdW-DF2": 0.68, "RPBE": 0.87}, "work_function_of_the_upper_face_eV": 4.62, "about": "This is the lowest form that was found from starts near the plain cut. One whose atoms have hopped to other sites could be lower.", "largest_move_as_the_opening_relaxed_A": 0.21}, "free_atom_moment_muB": {"r²SCAN+rVV10": 1.0, "HSE06+rVV10": 1.0, "rev-vdW-DF2": 1.0, "RPBE": 1.0}, "outcome": "In r²SCAN+rVV10 the cell's moment is 0 μB at the upper landing and 2 at the top, so the barrier assumes that the spin changes freely on the way.", "energies": {"barrier_from_above_eV": {"r²SCAN+rVV10": 11.51, "HSE06+rVV10": 11.91, "rev-vdW-DF2": 10.97, "RPBE": 10.65}, "binding_energy_eV": {"r²SCAN+rVV10": 3.58, "HSE06+rVV10": 3.6, "rev-vdW-DF2": 3.33, "RPBE": 2.78}, "top_over_the_free_atom_eV": {"r²SCAN+rVV10": 7.93, "HSE06+rVV10": 8.31, "rev-vdW-DF2": 7.64, "RPBE": 7.88}, "deepest_minimum_over_the_solid_metal_eV": {"r²SCAN+rVV10": -2.81}, "top_over_the_solid_metal_eV": {"r²SCAN+rVV10": 8.71}, "deepest_minimum_over_an_adatom_on_the_perfect_sheet_eV": {"r²SCAN+rVV10": -1.84, "HSE06+rVV10": -1.95, "rev-vdW-DF2": -1.8, "RPBE": -1.68}, "top_over_an_adatom_on_the_perfect_sheet_eV": {"r²SCAN+rVV10": 9.67, "HSE06+rVV10": 9.96, "rev-vdW-DF2": 9.17, "RPBE": 8.97}}, "agreement": {"barrier_from_above": "The 4 functionals span 1.26 eV (11% of r²SCAN+rVV10's value), and agree on the sign.", "binding_energy": "The 4 functionals span 0.82 eV (23% of r²SCAN+rVV10's value), and agree on the sign.", "top_over_the_free_atom": "The 4 functionals span 0.67 eV (8% of r²SCAN+rVV10's value), and agree on the sign."}, "rates": {"about": "log₁₀ of the passages a second of an atom at the upper landing, by Arrhenius's law with an assumed, and not calculated, attempt frequency of 10¹³ per second. It leaves out getting away on the far side, and the atom's leaving by easier ways.", "at_100_C": {"r²SCAN+rVV10": -142.5, "HSE06+rVV10": -147.9, "rev-vdW-DF2": -135.2, "RPBE": -130.8, "spread_in_decades": 17.0}, "at_400_C": {"r²SCAN+rVV10": -73.2, "HSE06+rVV10": -76.2, "rev-vdW-DF2": -69.1, "RPBE": -66.7, "spread_in_decades": 9.4}}, "landing_from_above": {"height_A": 2.51, "nearest_neighbours_A": {"N": [2.86, 2.86, 2.86]}, "guest_hirshfeld_moment_muB": 0.0, "guest_bader_charge_e": 0.88, "largest_move_of_a_sheet_atom_A": 0.39, "cell_moment_muB": {"r²SCAN+rVV10": 0.0, "HSE06+rVV10": 0.0, "rev-vdW-DF2": 0.0, "RPBE": 0.0}, "work_function_of_the_upper_face_eV": 3.2}, "top_of_the_path": {"height_A": -0.06, "nearest_neighbours_A": {"N": [2.54, 2.57, 2.66], "C": [2.56, 2.71, 2.72, 2.76, 2.96, 3.23, 3.25, 3.27, 3.33]}, "guest_hirshfeld_moment_muB": 0.12, "guest_bader_charge_e": 0.84, "sheet_bonds_opened": ["C–C from 1.45 to 4.17 Å"], "largest_move_of_a_sheet_atom_A": 2.28, "cell_moment_muB": {"r²SCAN+rVV10": 2.0, "HSE06+rVV10": 2.0, "rev-vdW-DF2": 2.0, "RPBE": 2.0}, "work_function_of_the_upper_face_eV": 4.45, "energy_of_bending_the_sheet_alone_eV": 9.28}, "path": {"about": "From above to below, in r²SCAN+rVV10, without the finer mesh. Energies count from the landing from above, and the images' include the smearing's entropy.", "steps": [{"minimum_eV": 0.0, "height_A": 2.51, "nearest_neighbours_A": {"N": [2.86, 2.86, 2.86]}}, {"hop": "climbed", "top_eV": 11.52, "images_height_A": [2.51, 2.52, 2.6, 2.47, -0.06, -2.41, -2.75, -2.57, -2.51], "images_eV": [0.0, 0.44, 3.0, 7.17, 11.53, 7.43, 3.99, 0.35, 0.0], "images_cell_moment_muB": [0.0, 0.0, 0.0, 0.0, 0.0, 0.0, 0.0, 0.0, 0.0]}, {"minimum_eV": 0.0, "height_A": -2.51, "nearest_neighbours_A": {"N": [2.86, 2.86, 2.86]}}], "crosses_this_far_from_the_axis_A": 1.1, "higher_paths_tops_eV": [11.57]}, "structures": {"about": "Cartesian positions in Å, from r²SCAN+rVV10, of the guest and of 24 of the sheet's atoms about its way.", "cell": [[14.728, 0.0, 0.0], [-7.364, 12.755, 0.0], [0.0, 0.0, 14.0]], "empty": ["N 1.30 -0.75 -0.04", "C -1.17 2.14 -0.05", "N -0.01 1.50 -0.17", "C -2.45 4.26 0.02", "C -1.22 3.56 -0.01", "C 1.27 -2.08 0.02", "C 2.47 -2.84 0.02", "C 2.44 -0.06 -0.05", "C 3.70 -0.72 -0.03", "C 1.16 2.13 -0.10", "C 2.41 1.39 -0.09", "C 0.00 4.27 -0.02", "C 1.22 3.56 -0.03", "C 3.64 2.10 -0.06", "C -3.69 -0.72 0.01", "C -3.69 -2.13 0.02", "C -2.47 -2.83 0.03", "C -2.44 -0.05 0.07", "N -1.30 -0.74 0.20", "C -3.65 2.10 0.01", "C -2.41 1.39 0.01", "C -3.67 3.54 0.01", "C -1.26 -2.08 0.10", "C 0.00 -2.78 0.07"], "landing_from_above": ["Cs -0.02 -0.01 2.63", "N 1.31 -0.76 0.21", "C -1.17 2.14 0.11", "N 0.00 1.51 0.21", "C -2.46 4.26 -0.02", "C -1.23 3.56 0.01", "C 1.27 -2.09 0.11", "C 2.47 -2.84 0.01", "C 2.44 -0.05 0.12", "C 3.70 -0.72 0.01", "C 1.17 2.15 0.12", "C 2.41 1.39 0.13", "C 0.00 4.27 -0.02", "C 1.23 3.56 0.01", "C 3.65 2.11 0.06", "C -3.70 -0.72 -0.01", "C -3.70 -2.13 -0.04", "C -2.47 -2.84 -0.02", "C -2.44 -0.05 0.09", "N -1.31 -0.76 0.19", "C -3.65 2.11 0.04", "C -2.41 1.39 0.11", "C -3.67 3.53 0.01", "C -1.27 -2.09 0.09", "C 0.00 -2.79 0.11"], "top_of_the_path": ["Cs -0.68 0.86 -0.28", "N 1.30 -0.78 -0.32", "C -0.75 2.87 -2.09", "N 0.37 2.26 -2.29", "C -2.42 4.18 -0.41", "C -1.15 3.69 -1.01", "C 1.24 -2.07 0.07", "C 2.44 -2.85 0.00", "C 2.42 -0.06 -0.56", "C 3.67 -0.72 -0.34", "C 1.39 2.37 -1.33", "C 2.44 1.43 -0.88", "C 0.07 4.34 -0.63", "C 1.33 3.66 -0.73", "C 3.67 2.11 -0.50", "C -3.83 -0.81 0.84", "C -3.77 -2.21 0.66", "C -2.51 -2.89 0.66", "C -2.65 -0.18 1.28", "N -1.46 -0.88 1.39", "C -3.68 2.04 0.53", "C -2.73 1.25 1.19", "C -3.60 3.45 0.04", "C -1.32 -2.12 0.88", "C -0.02 -2.75 0.47"]}, "run_times": ["relaxation with r²SCAN+rVV10 in our DFT code (2 atoms): 4 s on 8 vCPUs (AMD EPYC).", "starting structures, relaxed by the learned potential PET-MAD-S 1.6 (71 atoms): 63 s on 4 vCPUs (AMD EPYC).", "r²SCAN+rVV10 relaxations in our DFT code, with searches for lower electronic states, 7 runs (71 to 72 atoms): 146 to 351 s each on 16 vCPUs (AMD EPYC, Intel Xeon).", "a search for resting places and paths, by the learned potential PET-MAD-S 1.6 (72 atoms): 493 s on 8 vCPUs (AMD EPYC).", "r²SCAN+rVV10 climbing elastic band in our DFT code, with a search for lower electronic states at its top, 3 runs (72 atoms): 615 to 1,244 s each on 16 vCPUs (AMD EPYC, Intel Xeon).", "single points in our DFT code, with searches for lower electronic states, by r²SCAN+rVV10, rev-vdW-DF2, RPBE, 4 runs (1 to 72 atoms): 53 to 2,173 s each on 16 vCPUs (AMD EPYC, Intel Xeon).", "HSE06+rVV10 single point in our DFT code, started from r²SCAN+rVV10's, with searches for lower electronic states, 2 runs (72 atoms): 2,358 to 3,690 s each on 16 vCPUs (Intel Xeon).", "single points in our DFT code, with searches for lower electronic states, by r²SCAN+rVV10 (71 atoms): 828 s on 16 vCPUs (Intel Xeon).", "HSE06+rVV10 single point in our DFT code, started from r²SCAN+rVV10's, with searches for lower electronic states, 2 runs (1 to 71 atoms): 12 to 43 s each on one H200.", "r²SCAN+rVV10 relaxation of the solid metal in our DFT code (1 atoms): 27 s on 8 vCPUs (AMD EPYC)."]}